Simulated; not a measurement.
{"formula": "Au5Al2Bi", "space_group": "Immm", "property": "relaxed structure and formation energy", "method": {"name": "r²SCAN", "program": "our DFT code", "known_error": "On alloys and other crystals with few anions or none in our tests, it missed measured formation enthalpies by 0.05 eV per atom and volumes by 1.5% on average. Its competing phases and elements may have used any of our builds. Put on one zero, their energies agreed within 0.13 meV per atom in nine of ten, but about one magnetic run in fifty ended in another state."}, "notes": ["The values with spin–orbit coupling rest on a further run, with no atom moved. All the others leave it out. In our tests on six compounds, our DFT code and VASP differed by 0.01 eV per atom on average in the coupling's effect on the formation energy.", "The hull is built from a list of measured and predicted phases of these elements, in the same method. Most of those were relaxed by a learned potential and then loosely by DFT, which in a few left the potential's cell as it was.", "In our tests the cohesive energies of 22 transition metals missed by 0.4 eV per atom on average, and a compound carries its elements' errors in proportion.", "Without spin–orbit coupling, which lowers free atoms of Tl, Pb, Bi and Po, the cohesive energy is too high.", "The states at the Fermi level are averaged over about 0.1 eV.", "A label such as Au1 counts that element's sites, in the structure's order.", "The formation energy is relative to fcc Au, fcc Al and rhombohedral Bi.", "Our list of phases has no other structure of this formula, so none was compared."], "caution": "Some of these results are doubtful; see the notes after them.", "structure": {"cell": {"a": 4.05, "b": 5.792, "c": 13.434}, "sites": [["Au", "2a", 0, 0, 0], ["Au", "8l", 0, 0.2532, 0.3613], ["Al", "4i", 0, 0, 0.2058], ["Bi", "2d", 0.5, 0, 0.5]], "relaxed_in": "r²SCAN", "before_relaxation": {"source": "a calculated one from the Alexandria database", "space_group": "C2/m", "cell": {"a": 13.894, "b": 6.183, "c": 3.87, "beta": 105.39}, "sites": [["Au", "2a", 0, 0, 0], ["Au", "8j", 0.139, 0.2472, 0.63], ["Al", "4i", 0.2083, 0, 0.1953], ["Bi", "2b", 0, 0.5, 0]]}}, "values": {"formation_energy_eV_per_atom": -0.183, "energy_above_hull_meV_per_atom": 66, "cohesive_energy_eV_per_atom": 3.51, "band_gap_eV": 0.0, "states_at_fermi_level_per_eV_per_atom": 0.34, "unenhanced_sommerfeld_coefficient_mJ_per_K2_per_mol_of_atoms": 0.79, "density_g_per_cm3": 13.15, "volume_Å3_per_atom": 19.69, "magnetic_order": "none", "formation_energy_with_spin_orbit_eV_per_atom": -0.173, "band_gap_with_spin_orbit_eV": 0.0, "states_at_fermi_level_with_spin_orbit_per_eV_per_atom": 0.34, "dimensions_of_bonding": 3, "is_polar": false, "nearest_neighbours_Å": {"Au–Al": 2.55, "Au–Bi": 2.9}, "neighbours": {"Au1": "2 Al at 2.76 Å, 2 Bi at 2.90 Å and 8 Au at 3.10 Å [distorted cuboctahedron]", "Au2": "3 Al (1 at 2.55 and 2 at 2.64 Å), 4 Au (1 at 2.86, 1 at 2.93 and 2 at 3.10 Å) and 2 Bi at 3.12 Å", "Al": "7 Au (2 at 2.55, 4 at 2.64 and 1 at 2.76 Å)", "Bi": "10 Au (2 at 2.90 and 8 at 3.12 Å)"}, "shortest_distances_of_other_pairs_Å": {"Al–Al": 3.73}, "lowest_mixture_of_other_formulas": [{"formula": "Au8Al3", "space_group": "R-3c", "share_of_atoms": 0.75, "formation_energy_eV_per_atom": -0.274, "structure_is_from": "the Materials Project"}, {"formula": "Au7Al4", "space_group": "P2_1/m", "share_of_atoms": 0.125, "formation_energy_eV_per_atom": -0.349, "structure_is_from": "our own calculations"}, {"formula": "Bi", "share_of_atoms": 0.125}], "energy_above_that_mixture_meV_per_atom": 66}, "notes_on_the_results": {"notes": ["DFT reaches this structure both by itself and after a learned potential has taken the relaxation's first steps. No distortion of lower symmetry was looked for, except any that an order of spins or orbitals brings, so the crystal may be unstable against one.", "In a separate calculation of its elastic constants at 0 K, a strain lowered the structure's energy, so it came out mechanically unstable. These values are for it undistorted.", "The crystal's relaxation began in space group C2/m with 8 atoms in the primitive cell, and ended within 0.03 Å of the higher symmetry of space group Immm.", "No lower state came from starting with parallel spins."]}, "run_times": {"relaxation_and_ground_state": ["The learned potential PET-MAD, first guess at the structure, which DFT may not use (8 atoms): 12 s on 4 vCPUs (AMD EPYC).", "Our DFT code, r²SCAN single point, 5 runs (8 atoms): from 9 s (224 k-points, light settings) to 17 s (64 k-points, spin-polarised) on 4 vCPUs, summing to 67 s.", "Our DFT code, r²SCAN relaxation, 2 runs (8 atoms): 17 s (243 k-points, 8 steps) and 25 s (576 k-points, 6 steps) on 16 vCPUs (AMD EPYC).", "Our DFT code, r²SCAN relaxation, 2 runs (8 atoms, 96 k-points): 13 s (2 steps) and 25 s (8 steps) on 4 vCPUs (Intel Xeon).", "Our DFT code, r²SCAN single point with band energies (8 atoms, 320 k-points, bands at 374 k-points): 16 s on 16 vCPUs (AMD EPYC).", "Our DFT code, r²SCAN single point with density of states (8 atoms, 140 k-points, 1,120-point k-mesh for the density of states): 9 s on 16 vCPUs (AMD EPYC).", "Our DFT code, r²SCAN+SOC single point with density of states (8 atoms, 140 k-points, 1,120-point k-mesh for the density of states): 32 s on 16 vCPUs (AMD EPYC).", "Together these used 34 vCPU-minutes."]}}